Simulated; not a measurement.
{"formula": "Na2MnNpCl8", "space_group": "P2/m", "property": "Bader charges", "method": {"name": "r²SCAN+U (U = 1.7 eV on Mn and 1 eV on Np), with Bader's analysis of the density", "program": "our DFT code", "known_error": "In our tests on over 100 crystals, our DFT code's and VASP's mean charges of an element differed by 0.01 e in the median, and by about 0.3 e at most, in perchlorates, where our DFT code's match a calculation with all the electrons."}, "notes": ["Sites are numbered by element in the order of the structure's list, and are given only where an element's atoms differ by 0.05 e or more.", "A Bader charge is not an oxidation state: in a salt it's usually smaller, and in an alloy it also counts how the atoms share the space.", "Our own script averages the atoms' charges, and gives any maximum of the density on a bond between two like atoms of a non-metal or metalloid to those atoms.", "The values leave out spin–orbit coupling.", "The remaining notes are on the crystal's structure and ground state.", "The ground state's moments on neptunium are the spins alone, without the orbital moments that spin–orbit coupling brings. The real moments on neptunium, and their order, may be quite different, or they may vanish.", "In our tests on five chlorides and bromides, the gap in r²SCAN with a U was up to 1.5 eV too narrow.", "r²SCAN+U can choose the wrong magnetic order, or give one to a crystal that really has none."], "caution": "The crystal's structure or ground state is in some doubt; see the notes after the results.", "structure": {"cell": {"a": 6.194, "b": 8.04, "c": 6.459, "beta": 93.93}, "sites": [["Na", "2i", 0, 0.2323, 0], ["Mn", "1g", 0.5, 0, 0.5], ["Np", "1h", 0.5, 0.5, 0.5], ["Cl", "2m", 0.2528, 0, 0.1985], ["Cl", "2n", 0.2376, 0.5, 0.1689], ["Cl", "4o", 0.2786, 0.2556, 0.6565]], "relaxed_in": "r²SCAN+U (U = 1.7 eV on Mn and 1 eV on Np)", "starting_structure": "a calculated one from the Alexandria database"}, "values": {"mean_charges_e": {"Na": 0.89, "Mn": 1.47, "Np": 2.38, "Cl": -0.7}, "charges_of_unlike_sites_e": {"Cl1": -0.78, "Cl2": -0.68, "Cl3": -0.68}, "mean_basin_volumes_Å3": {"Na": 9.4, "Mn": 12.2, "Np": 18.5, "Cl": 33.6}}, "ground_state": {"method": "r²SCAN+U", "program": "our DFT code", "energy_above_hull_meV_per_atom": 37, "magnetic_order": "ferromagnetic", "kind_of_order_is_decided_in_this_method": false}, "notes_on_the_results": {"notes": ["The remaining notes are on the crystal's structure and ground state.", "The magnetic order is undecided, since the lowest states are too close to rank with confidence.", "The gap depends on the order: in r²SCAN+U and on the same k-points, another state, with opposed spins and no net moment, has a gap that is 0.12 eV wider."]}, "run_times": {"this_property": ["Our DFT code, r²SCAN+U single point with Bader charges (12 atoms, 128 k-points, spin-polarised): 49 s on 16 vCPUs (Intel Xeon)."]}}